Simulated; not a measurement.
{"formula": "C8N4S3", "space_group": "P2_1/c", "property": "orbital make-up of the electronic states", "method": {"name": "r²SCAN+rVV10, with Löwdin's projections of the states", "program": "our DFT code", "known_error": "In our tests on 61 crystals, our DFT code and VASP agreed within 0.05 eV on a centre and 1 point on a share nine times in ten, but another choice of orbitals often changes a share by 10 to 60% of itself, and typically moves a centre by 0.1 eV, or by 0.3 for an early metal's d and 0.7 for a metal's p."}, "notes": ["Our DFT code projects the states on free atoms' orbitals, made orthogonal by Löwdin's method, and our own script averages over energy, so counts and shares are approximate.", "A shell's centre is the mean energy of the middle 80% of its filled states, over all its element's atoms, and its marks are the means around their 10% and 90% points. Its count includes its share of the bonds, so a formally empty shell has one too.", "Energies are from the valence-band top, and states are counted down to −12 eV. A shell may have gaps between its marks, so its centre is a mean and needn't be a level. Weight in a distant band can pull a mark far out, and the centre too.", "The shares of the highest filled and the lowest empty state are means over any states that are degenerate with them. Those within 0.3 eV can differ, since a flatter band nearby can outweigh that state.", "The rest of the states lies in shells that aren't named, such as most elements' outer s, or in no orbital, as between the atoms."], "caution": "Some of these results are doubtful; see the notes after them.", "values": {"filled_shells": {"C 2p": {"electrons_per_atom": 2.4, "centre_eV": -5.61, "lower_mark_eV": -10.2, "upper_mark_eV": -2.1}, "N 2p": {"electrons_per_atom": 3.4, "centre_eV": -3.79, "lower_mark_eV": -5.9, "upper_mark_eV": -2.0}, "S 3p": {"electrons_per_atom": 3.6, "centre_eV": -3.89, "lower_mark_eV": -7.9, "upper_mark_eV": -0.7}}, "shares_within_0.3_eV_of_the_valence_band_top_percent": {"S 3p": 69, "C 2p": 21, "N 2p": 7, "the rest": 3}, "shares_within_0.3_eV_of_the_conduction_band_bottom_percent": {"C 2p": 56, "N 2p": 27, "S 3p": 11, "the rest": 6}, "shares_of_the_highest_filled_state_percent": {"S 3p": 69, "C 2p": 21, "N 2p": 7, "the rest": 3}, "shares_of_the_lowest_empty_state_percent": {"C 2p": 56, "N 2p": 27, "S 3p": 11, "the rest": 6}}, "structure": {"cell": {"a": 11.836, "b": 6.652, "c": 14.068, "beta": 123.62}, "sites": [["C", "4e", 0.0236, 0.0495, 0.3918], ["C", "4e", 0.0991, 0.614, 0.8933], ["C", "4e", 0.2018, 0.6107, 0.8742], ["C", "4e", 0.246, 0.6907, 0.3769], ["C", "4e", 0.2907, 0.1478, 0.1766], ["C", "4e", 0.3087, 0.0085, 0.2598], ["C", "4e", 0.3531, 0.6813, 0.7623], ["C", "4e", 0.3859, 0.7379, 0.6836], ["N", "4e", 0.0417, 0.6835, 0.1126], ["N", "4e", 0.1852, 0.5465, 0.3958], ["N", "4e", 0.2767, 0.2348, 0.61], ["N", "4e", 0.4189, 0.716, 0.123], ["S", "4e", 0.0728, 0.8594, 0.9162], ["S", "4e", 0.2707, 0.1045, 0.3554], ["S", "4e", 0.378, 0.63, 0.3593]], "relaxed_in": "r²SCAN+rVV10", "starting_structure": "a measured one from the Crystallography Open Database"}, "ground_state": {"method": "r²SCAN+rVV10", "program": "our DFT code", "energy_above_hull_meV_per_atom": 485, "magnetic_order": "none"}, "notes_on_the_results": {"notes": ["What a shell has below the lowest energy that is counted, as in the 2s bands of N, O and F, is left out, so its count can be short. That limit may run through a band here, so the marks and centres of C 2p may depend on it.", "The remaining notes are on the crystal's structure and ground state.", "In our tests on crystals of molecules, so narrow a gap in r²SCAN+rVV10 was typically 25 to 40% narrower than HSE06's, which may itself be too narrow."]}, "run_times": {"this_property": ["Our DFT code, r²SCAN+rVV10 single point with density of states (60 atoms, 36 k-points, 225-point k-mesh for the density of states): 3.9 min on 16 vCPUs (Intel Xeon)."]}}